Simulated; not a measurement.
{"formula": "NaScVF6", "space_group": "P4_2nm", "property": "band gap", "method": {"name": "HSE06, without phonons or spin–orbit coupling", "program": "dft", "known_error": "In our tests on 44 magnetic insulators of 3d metals, HSE06 missed the measured gap, mostly an edge of absorption, by 0.7 eV on average, and was usually too wide."}, "notes": ["Excitations within a partly filled d shell can absorb light far below this gap.", "The remaining notes are on the crystal's structure and ground state.", "r²SCAN+U can choose the wrong magnetic order, or give one to a crystal that really has none."], "caution": "The crystal's structure or ground state is in some doubt; see the notes after the results.", "values": {"band_gap_eV": 3.76, "gap_type": "direct", "valence_top_at": "Γ", "conduction_bottom_at": "Γ", "least_direct_gap_eV": 3.76, "sizes_of_the_largest_moments_within_atomic_spheres_μB": {"V": 2.29}}, "structure": {"cell": {"a": 4.915, "c": 9.778}, "sites": [["Na", "2a", 0, 0, 0], ["Sc", "2a", 0, 0, 0.3335], ["V", "2a", 0, 0, 0.6688], ["F", "4c", 0.1824, 0.1824, 0.4963], ["F", "4c", 0.201, 0.201, 0.1841], ["F", "4c", 0.2088, 0.2088, 0.8231]], "relaxed_in": "r²SCAN+U (U = 1 eV on V)", "starting_structure": "a calculated one from the Alexandria database"}, "ground_state": {"method": "r²SCAN+U", "program": "dft", "energy_above_hull_meV_per_atom": 8, "band_gap_eV": 2.47, "magnetic_order": "ferromagnetic", "kind_of_order_is_decided_in_this_method": false}, "notes_on_the_results": {"notes": ["Both edges belong to the majority spin.", "The remaining notes are on the crystal's structure and ground state.", "The magnetic order is undecided, since the lowest states are too close to rank with confidence.", "The gap depends on the order: in r²SCAN+U and on the same k-points, another state, with opposed spins and no net moment, has a gap that is 0.05 eV wider."]}, "run_times": {"this_property": ["HSE06 single point with band energies (18 atoms, 75 k-points, bands at 6 k-points, spin-polarised): 1.9 min on 16 vCPUs (Intel Xeon)."]}}